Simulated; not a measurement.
{"formula": "ZnS", "space_group": "F-43m", "property": "the optical frequencies, with the atoms that move in each", "method": {"name": "lattice dynamics at Γ, starting from the crystal as relaxed in PBEsol", "program": "our DFT code", "run_in": "PBEsol", "as_run": ["Our DFT code calculated the vibrations at Γ by perturbation theory in PBEsol, for the relaxed crystal."], "in_general": "The harmonic frequencies at the zone centre of the primitive cell are calculated in the ground state's own method and magnetic order, for a metal or an insulator. They leave out the longitudinal shift, anharmonicity and the rest of the zone, so they can't show that a crystal is stable. Against 15 or more crystals' measurements, r²SCAN's and HSE06's highest frequency was typically 2 or 3% off, more if soft. Our DFT code gives the force constants, or VASP the forces on displaced atoms, from which our own scripts take them. The scripts impose the crystal's symmetry and the acoustic sum rule, and find the modes."}, "notes": ["Our DFT code calculated the vibrations at Γ by perturbation theory in PBEsol, for the relaxed crystal."], "values": {"lowest_optical_vibration_at_Γ_in_cm⁻¹": 279, "highest_vibration_at_Γ_without_the_longitudinal_shift_in_cm⁻¹": 279}, "structure": {"cell": {"a": 5.356}, "sites": [["Zn", "4a", 0, 0, 0], ["S", "4c", 0.25, 0.25, 0.25]], "relaxed_in": "PBEsol", "starting_structure": "a measured one from the Crystallography Open Database"}, "notes_on_the_results": {"notes": ["Optical vibrations at Γ in cm⁻¹: 279 (×3). Its kinetic energy is 67% S and 33% Zn. In a polar crystal these are the transverse frequencies.", "Each element's frequency in cm⁻¹, if one of its atoms moved in every primitive cell, all in step, with the other atoms held, as a root mean square over sites and directions: Zn 160 and S 228. That leaves out the forces between an atom and its own copies, the nearest 3.8 Å away, so an atom that moved alone could be far faster. The root mean square of all the frequencies at Γ, with the three acoustic ones as zero, is 197 cm⁻¹."]}, "run_times": {"this_calculation": ["Our DFT code, PBEsol DFPT Γ-point phonons with their ground state (2 atoms, 7×7×7 k-mesh): 5 s on 4 vCPUs (Intel Xeon)."]}}